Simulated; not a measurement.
{"formula": "Er2Ru3Si5", "space_group": "Ibam", "property": "relaxed structure and formation energy", "method": {"name": "r²SCAN", "program": "our DFT code", "known_error": "On compounds of trivalent lanthanides with 4f in the core in our tests, it missed measured volumes by 1.5% and five formation enthalpies by 0.1 eV per atom on average. Its competing phases and elements may have used one too. Put on one zero, their energies agreed within 0.13 meV per atom in nine of ten, but about one magnetic run in fifty ended in another state."}, "notes": ["A learned potential took the relaxation's first steps, and DFT finished it. No distortion of lower symmetry was looked for, except any that an order of spins or orbitals brings, so the crystal may be unstable against one.", "The hull is built from a list of measured and predicted phases of these elements, in the same method. Most of those were relaxed by a learned potential and then loosely by DFT, which in a few left the potential's cell as it was.", "The states at the Fermi level are averaged over about 0.1 eV.", "A label such as Ru1 counts that element's sites, in the structure's order.", "The formation energy is relative to hcp Er (taken without spin, though weak 5d moments would lower it by about 20 meV per atom), hcp Ru and diamond Si.", "Er is calculated as trivalent, with its 4f electrons held in the core, so their moment and levels are left out. Its PAW file is pslibrary's, regenerated with an added f projector that was set by agreement with VASP.", "Holding 4f in the core leaves false steps in formation energy from one lanthanide to the next. The energy above the hull mostly cancels these steps. A frozen 4f shell overstates the lanthanides' contraction. In our r²SCAN tests against measured cells, insulators' volumes were typically 2% too large with Pr or Nd and 1 to 2% too small with Dy to Tm, against 0.5% too large with Y, La or Lu."], "values": {"formation_energy_eV_per_atom": -0.894, "energy_above_hull_meV_per_atom": 0, "band_gap_eV": 0.0, "states_at_fermi_level_per_eV_per_atom": 0.15, "unenhanced_sommerfeld_coefficient_mJ_per_K2_per_mol_of_atoms": 0.34, "density_g_per_cm3": 8.09, "volume_Å3_per_atom": 15.97, "magnetic_order_without_4f_moments": "none", "dimensions_of_bonding": 3, "is_polar": false, "nearest_neighbours_Å": {"Ru–Si": 2.35, "Er–Si": 2.95}, "neighbours": {"Er": "10 Si at 2.95 to 3.30 Å and 6 Ru at 3.08 to 3.34 Å", "Ru1": "6 Si (4 at 2.42 and 2 at 2.51 Å), 2 Ru at 2.77 Å and 4 Er at 3.34 Å", "Ru2": "5 Si (1 at 2.35 and 4 at 2.41 Å) and 4 Er (2 at 3.08, 1 at 3.10 and 1 at 3.12 Å)", "Si1": "4 Ru at 2.41 Å, 2 Si at 2.77 Å and 4 Er at 3.08 Å", "Si2": "3 Ru (2 at 2.41 and 1 at 2.51 Å), 4 Si (2 at 2.52 and 2 at 2.77 Å) and 4 Er (2 at 3.03 and 2 at 3.22 Å)", "Si3": "3 Ru (1 at 2.35 and 2 at 2.42 Å), 2 Si at 2.52 Å and 4 Er (1 at 2.95, 2 at 2.97 and 1 at 3.30 Å)"}, "shortest_distances_of_other_pairs_Å": {"Er–Er": 3.92}, "lowest_mixture_of_other_formulas": [{"formula": "ErRuSi2", "space_group": "P2_1/m", "share_of_atoms": 0.6, "formation_energy_eV_per_atom": -0.884, "structure_is_by_analogy": true}, {"formula": "ErRu2Si2", "space_group": "I4/mmm", "share_of_atoms": 0.25, "formation_energy_eV_per_atom": -0.972, "structure_is_from": "the Materials Project"}, {"formula": "RuSi2", "space_group": "Cmce", "share_of_atoms": 0.15, "formation_energy_eV_per_atom": -0.566, "structure_is_from": "the Materials Project"}], "energy_above_that_mixture_meV_per_atom": -36}, "structure": {"cell": {"a": 9.54, "b": 12.08, "c": 5.543}, "sites": [["Er", "8j", 0.2319, 0.364, 0], ["Ru", "4a", 0, 0, 0.25], ["Ru", "8j", 0.0928, 0.6463, 0], ["Si", "4b", 0.5, 0, 0.25], ["Si", "8g", 0, 0.2076, 0.25], ["Si", "8j", 0.169, 0.0957, 0]], "relaxed_in": "r²SCAN", "before_relaxation": {"source": "a calculated one from the Materials Project", "space_group": "Ibam", "cell": {"a": 9.545, "b": 12.085, "c": 5.547}, "sites": [["Er", "8j", 0.2319, 0.3638, 0], ["Ru", "4a", 0, 0, 0.25], ["Ru", "8j", 0.093, 0.6463, 0], ["Si", "4b", 0.5, 0, 0.25], ["Si", "8g", 0, 0.2076, 0.25], ["Si", "8j", 0.1691, 0.0957, 0]]}}, "notes_on_the_results": {"notes": ["Another structure of this formula, one built by analogy with a form of Lu₂Ru₃Si₅, in space group P4/mnc, lies 5 meV per atom below the crystal, which counts as a tie, and has nearly the same volume.", "The relaxed crystal is itself among the listed phases, one from the Materials Project, and the Materials Project or the COD lists a sample in its space group.", "No lower state came from starting with parallel spins.", "It has no gap, as the valence and conduction bands overlap, by at least 0.55 eV."]}, "run_times": {"relaxation_and_ground_state": ["The learned potential PET-OMat, first guess at the structure, which DFT may not use (20 atoms): 9 s on 4 vCPUs (Intel Xeon).", "Our DFT code, r²SCAN single point, 2 runs (20 atoms): 16 s (135 k-points, light settings) and 18 s (32 k-points, spin-polarised) on 4 vCPUs (AMD EPYC).", "Our DFT code, r²SCAN single point, 3 runs (20 atoms): from 14 s (135 k-points, spin-polarised, light settings) to 17 s (288 k-points) on 16 vCPUs (AMD EPYC), summing to 47 s.", "Our DFT code, r²SCAN relaxation (20 atoms, 135 k-points, 4 steps): 20 s on 16 vCPUs (AMD EPYC).", "Our DFT code, r²SCAN single point with band energies, 4 runs (20 atoms, 144 k-points): from 10 s (bands at 14 k-points) to 47 s (bands at 437 k-points) on 16 vCPUs (AMD EPYC), summing to 86 s.", "Together these used 44 vCPU-minutes."]}}